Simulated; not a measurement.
{"formula": "CeMoO4Cl", "space_group": "Pc", "property": "the gap and the moments in a hybrid functional", "method": {"name": "a hybrid functional, starting from the crystal as relaxed in r²SCAN+U (U = 1 eV on Ce and 2.7 eV on Mo)", "program": "dft", "settings": {"hybrid": "PBE0"}, "run_in": "PBE0", "as_run": ["The DFT code calculated the crystal as relaxed in r²SCAN+U, with no atom moved and in its magnetic order, in PBE0, which has 25% exact exchange at every range, with the rest of exchange and correlation from PBE."], "in_general": "Bands and any moments are made self-consistent in the hybrid from the ground state's magnetic order, with atoms held and without spin–orbit coupling. The less a crystal screens, the more exact exchange it needs. In our tests against 125 nonmagnetic solids' measured gaps, HSE06 was mostly nearer where PBE0 gave under 5 eV, which averaged 0.5 too wide. PBE0 was nearer above. Beyond 6.5 eV both fell short. The DFT code gives the levels and the moments, and our own scripts find the band edges among them."}, "notes": ["The DFT code calculated the crystal as relaxed in r²SCAN+U, with no atom moved and in its magnetic order, in PBE0, which has 25% exact exchange at every range, with the rest of exchange and correlation from PBE."], "values": {"band_gap_by_PBE0_in_eV": 3.52}, "structure": {"cell": {"a": 9.585, "b": 5.846, "c": 7.906, "beta": 90.02}, "sites": [["Ce", "2a", 0, 0.053, 0], ["Ce", "2a", 0.419, 0.4463, 0.2489], ["Mo", "2a", 0.5666, 0.0019, 0.0325], ["Mo", "2a", 0.8526, 0.494, 0.7816], ["O", "2a", 0.4745, 0.2686, 0.5256], ["O", "2a", 0.4811, 0.2619, 0.9672], ["O", "2a", 0.5534, 0.0662, 0.2518], ["O", "2a", 0.6733, 0.5079, 0.2438], ["O", "2a", 0.7459, 0.016, 0.4973], ["O", "2a", 0.8649, 0.4318, 0.0013], ["O", "2a", 0.9391, 0.2311, 0.2757], ["O", "2a", 0.9441, 0.2388, 0.7177], ["Cl", "2a", 0.1876, 0.4852, 0.9961], ["Cl", "2a", 0.2316, 0.0113, 0.2487]], "relaxed_in": "r²SCAN+U (U = 1 eV on Ce and 2.7 eV on Mo)", "starting_structure": "a measured one from the Crystallography Open Database"}, "notes_on_the_results": {"notes": ["Band gap (PBE0): 3.52 eV, from the top of the valence bands at the zone-boundary point k = (0.5, 0, 0) in the majority spin to the bottom of the conduction bands at Γ in the other. The least direct gap within one spin is 3.56 eV, at the zone-boundary point k = (0.5, 0, 0). r²SCAN+U's own gap is 1.29 eV, and direct. Here k is in the reciprocal axes of the conventional cell.", "Moments in PBE0: Ce1 0.95 (0.95 before), Ce2 0.95 (0.95 before) μB, with a net moment of 1.00 μB per formula unit."]}, "run_times": {"this_calculation": ["PBE0 single point with band energies (28 atoms, 18 k-points, bands at 6 k-points, spin-polarised): 37 min on 16 vCPUs (AMD EPYC)."]}}